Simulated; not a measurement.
{"formula": "ZnSe2", "space_group": "Pa-3", "property": "Seebeck coefficient against doping and temperature", "of": {"carriers": "electrons"}, "method": {"name": "Boltzmann equation at a constant relaxation time, on HSE06's bands with spin–orbit coupling, as our own script fitted them to its levels and r²SCAN's", "program": "The DFT code and BoltzTraP2 26.3.1", "known_error": "In our only tests with gaps over 1 eV in r²SCAN, on three oxides and TiCoSb, whose gaps reach 2.2 eV, it fell short of all 14 measured coefficients, typically by a third."}, "notes": ["BoltzTraP2 interpolated the bands from 231 k-points that symmetry leaves distinct, and misses further points near the edges by about 4 meV.", "Each mass is that of one parabolic band with as many electrons and the same conductivity or Seebeck coefficient.", "While one sign of carrier conducts, the coefficient depends on how the relaxation time changes with energy, and not on its length. The second set of values has scattering in proportion to the density of states, which in doped crystals missed measurements by more, nearly always falling short, and sometimes had the wrong sign.", "The highest power factor is sought among the dopings of 10¹⁷ to 10²¹ per cm³ that give the coefficient the carriers' own sign, and leave the Fermi level within 0.5 eV of the gap.", "Doping only moves the Fermi level in the static crystal's bands, which is crude at 10²¹ per cm³. Phonon drag and polarons are left out, and whether the crystal can be so doped or so heated isn't calculated.", "The remaining notes are on the crystal's structure and ground state.", "The gap in r²SCAN is typically 20 to 30% too narrow, by our tests."], "caution": "Some of these results are doubtful; see the notes after them.", "values": {"net_doping_per_cm3": [1e+18, 1e+19, 1e+20, 1e+21], "seebeck_coefficient_microvolt_per_K": {"300 K": [-562, -365, -179, -53], "600 K": [-656, -458, -265, -101], "900 K": [-710, -512, -316, -136]}, "seebeck_coefficient_with_scattering_by_density_of_states_microvolt_per_K": {"300 K": [-505, -309, -130, -10], "600 K": [-594, -396, -204, -44], "900 K": [-646, -448, -253, -78]}, "conductivity_over_relaxation_time_1e18_per_ohm_m_s": {"300 K": [0.063, 0.63, 6.1, 48], "600 K": [0.054, 0.54, 5.3, 43], "900 K": [0.046, 0.46, 4.5, 37]}, "undoped_seebeck_coefficient_microvolt_per_K": {"900 K": 125}, "undoped_seebeck_coefficient_with_scattering_by_density_of_states_microvolt_per_K": {"900 K": 329}, "undoped_conductivity_over_relaxation_time_1e18_per_ohm_m_s": {"900 K": 0.00082}, "undoped_carriers_of_each_sign_per_cm3": {"900 K": 7800000000000000.0}, "fermi_level_above_the_conduction_band_bottom_eV": {"300 K": [-0.1, -0.04, 0.03, 0.18], "600 K": [-0.27, -0.15, -0.02, 0.16], "900 K": [-0.46, -0.28, -0.1, 0.13]}, "conductivity_mass_in_electron_masses": {"300 K": [0.45, 0.45, 0.46, 0.59], "600 K": [0.52, 0.52, 0.53, 0.66], "900 K": [0.62, 0.62, 0.63, 0.75]}, "seebeck_mass_in_electron_masses": {"300 K": [1.7, 1.7, 1.7, 1.8], "600 K": [1.8, 1.8, 1.8, 1.8], "900 K": [1.8, 1.8, 1.8, 1.8]}, "highest_power_factor_over_relaxation_time_1e10_W_per_m_K2_s": {"300 K": 21, "600 K": 50, "900 K": 72}, "doping_at_that_power_factor_per_cm3": {"300 K": 2e+20, "600 K": 4e+20, "900 K": 6e+20}, "seebeck_coefficient_at_that_power_factor_microvolt_per_K": {"300 K": -135, "600 K": -154, "900 K": -169}, "gap_of_these_bands_eV": 1.64}, "structure": {"cell": {"a": 6.307}, "sites": [["Zn", "4a", 0, 0, 0], ["Se", "8c", 0.3917, 0.3917, 0.3917]], "relaxed_in": "r²SCAN", "starting_structure": "a calculated one from the Materials Project"}, "ground_state": {"method": "r²SCAN", "program": "dft", "energy_above_hull_meV_per_atom": 135, "magnetic_order": "none"}, "notes_on_the_results": {"notes": ["The bands are r²SCAN's, corrected by a fit to HSE06's own levels at 34 k-points. Near the edges the fit misses a point that is left out of it by about 2 meV, on average.", "The bands have a gap of 1.64 eV, against a gap of 1.13 eV in r²SCAN with spin–orbit coupling.", "Within 0.3 eV of their bottom, the conduction bands have minima at a point near k = (0.2, 0.2, 0.2) (8 valleys). Here k is in the reciprocal axes of the conventional cell. Valleys with a barrier of under 15 meV between them count as one.", "The undoped values hang on the gap, and the coefficient above all on the assumption that electrons and holes have the same relaxation time. At 900 K they hold only for a perfect crystal, since a real one's defects can outnumber so few carriers. At 900 K the coefficient can be tens of μV/K off, since the sums count no state over 18 kT from the Fermi level. At 300 and 600 K the gap is too wide for the sums to give them."]}, "run_times": {"this_property": ["r²SCAN+SOC single point with band energies, 6 runs (12 atoms, 54 k-points): from 16 s (bands at 22 k-points) to 34 s (bands at 58 k-points) on 16 vCPUs, summing to 2.2 min.", "r²SCAN+SOC single point with band energies, 2 runs (12 atoms, 54 k-points, bands at 4 k-points): 18 to 20 s each on 4 vCPUs (AMD EPYC).", "Gaussian-process model of a hybrid's correction to the bands, 3 runs: 1 to 2 s each on 4 vCPUs (AMD EPYC), summing to 5 s.", "HSE06+SOC single point with band energies, 5 runs (12 atoms, 3×3×3 k-mesh, bands at 6 k-points, light settings): 69 to 77 s each on 32 vCPUs (AMD EPYC), summing to 6.2 min.", "BoltzTraP2, band interpolation and Boltzmann transport (12 atoms, 9 bands, 231 irreducible k-points): 4 s on 4 vCPUs (AMD EPYC).", "BoltzTraP2, band interpolation and search for valleys (12 atoms, 9 bands, 231 irreducible k-points): 2 s on 4 vCPUs (AMD EPYC).", "Together these used 4.0 vCPU-hours."]}}